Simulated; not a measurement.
{"material": "VRh₃ on diamond(110)", "family": "contacts to diamond", "design": {"semiconductor": "diamond", "face": "(110)", "contact": "VRh3", "termination": null}, "name": "VRh₃ on diamond(110)", "semiconductor": "diamond", "semiconductor_face": "(110)", "contact": "VRh3", "contact_structure": "relaxed from COD 1523066", "contact_space_group": "Pm-3m", "spin": "none, so any magnetic order is left out", "terminating_element": null, "segregated_element": null, "method": "Periodic cells of alternating semiconductor and contact, each with two interfaces and its own orientation of the contact, which takes the strain. The learned potential PET-MAD chose each cell's endings and arrangement. Our DFT code then relaxed all but the semiconductor's middle in r²SCAN (PAW, 480 eV). A barrier joins r²SCAN's Fermi level to the bulk's HSE06 band edges through the electrostatic potential in that middle, with spin–orbit coupling in the valence edge. It and the interface energy are means of the cell's two interfaces. The interface energy is against the bulk semiconductor and the strained contact, whose strain energy is the learned potential's, at the chemical potentials given, which are in the middle of any range that is left free, and against the pure element for any added atoms. That with no reservoir has each cell at the potentials that favour it least, of those that the two crystals allow. A relaxation has settled once its forces are under 0.12 eV/Å and the next step promises under 0.03 eV, or once they are under 0.35 eV/Å and two steps have gained under 0.03 eV.", "check_against_measurements": {"summary": "This method failed its comparison with measurements on such contacts. Against published hole barriers of 38 contacts on bare or terminated diamond, it was 0.62 eV off (root mean square), and 0.31 eV too high on average. The difference between two contacts or terminations was 0.66 eV off, which ties with the 0.67 eV of predicting none. Compounds and interface energies are unchecked. That comparison came before terminated faces were made to keep their order, and a rerun of most of those cases was no better. The calculated gap is 5.30 eV, against a measured 5.47 (as quoted by Baumann and Nemanich, Journal of Applied Physics 83, 2072, 1998). So these values are this method's, and aren't known to be a real contact's.", "properties": {}}, "notes": ["with one cell, the barrier is that of the arrangement found, and another search could give a different one", "every interface is clean and at 0 K; the search lets the outer 3 to 4 Å of each crystal mix, which for a reactive metal can take up most or all of the contact, as that may be only 11 Å thick", "the search is short and can miss the lowest arrangement, and the barriers have no image lowering or band bending", "the k-mesh is shifted to leave out the zone's centre, so states at a band's very edge aren't sampled; a negative barrier means that the Fermi level lies in the band, and its size is rough", "VASP supplied the band edges' small steps from the k-mesh to the true extrema, and the spin–orbit shift"], "electron_barrier_eV": 4.37, "hole_barrier_eV": 0.92, "hse06_band_gap_eV": 5.3, "interface_energy_J_per_m2": 3.48, "interface_energy_with_no_reservoir_J_per_m2": 3.81, "values_are": "means over the cells", "cells_without_a_result": 0, "barrier_standard_error_eV": 0.14, "barrier_standard_error_is": "from the 0.14 eV by which such a contact's cells usually scatter", "chemical_potentials_against_the_elements_eV": {"C": 0.0, "V": -0.83, "Rh": -0.28}, "cells": [{"contact_face": "(100)", "contact_strains_percent": [0.1, -5.7], "area_angstrom2": 53.8, "formula": "C156Rh40V16", "electron_barrier_eV": 4.37, "hole_barrier_eV": 0.92, "interface_energy_J_per_m2": 3.48, "k_mesh": [4, 4, 1], "largest_force_eV_per_angstrom": 0.257, "relaxation_settled": true, "thickest_mixed_layer_angstrom": 0.0, "contact_atoms": 56, "contact_atoms_over_3.6_angstrom_from_the_semiconductors": 40, "structure_from_the_learned_potential": {"lattice_angstrom": [[0.0, 7.121, 0.0], [-7.553, 0.0, 0.0], [2.511, -0.004, 30.203]], "species": ["Rh", "Rh", "Rh", "Rh", "Rh", "Rh", "Rh", "Rh", "V", "V", "V", "V", "Rh", "Rh", "Rh", "Rh", "C", "C", "C", "C", "C", "C", "C", "C", "C", "C", "C", "C", "C", "C", "C", "C", "C", "C", "C", "C", "C", "C", "C", "C", "C", "C", "C", "C", "C", "C", "C", "C", "C", "C", "C", "C", "C", "C", "C", "C", "C", "C", "C", "C", "C", "C", "C", "C", "C", "C", "C", "C", "C", "C", "C", "C", "C", "C", "C", "C", "C", "C", "C", "C", "C", "C", "C", "C", "C", "C", "C", "C", "C", "C", "C", "C", "C", "C", "C", "C", "C", "C", "C", "C", "C", "C", "C", "C", "C", "C", "C", "C", "C", "C", "C", "C", "C", "C", "C", "C", "C", "C", "C", "C", "C", "C", "C", "C", "C", "C", "C", "C", "C", "C", "C", "C", "C", "C", "C", "C", "C", "C", "C", "C", "C", "C", "C", "C", "C", "C", "C", "C", "C", "C", "C", "C", "C", "C", "C", "C", "C", "C", "C", "C", "C", "C", "C", "C", "C", "C", "C", "C", "C", "C", "C", "C", "Rh", "Rh", "Rh", "Rh", "V", "V", "V", "V", "Rh", "Rh", "Rh", "Rh", "Rh", "Rh", "Rh", "Rh", "Rh", "Rh", "Rh", "Rh", "V", "V", "V", "V", "Rh", "Rh", "Rh", "Rh", "Rh", "Rh", "Rh", "Rh", "Rh", "Rh", "Rh", "Rh", "V", "V", "V", "V"], "cartesian_positions_angstrom": [[-1.256, 4.024, -10.627], [-5.032, 0.426, -10.623], [-1.256, 0.463, -10.622], [-5.032, 3.987, -10.619], [-6.921, 5.786, -10.568], [-3.145, 5.785, -10.568], [-3.145, 2.225, -10.568], [-6.921, 2.225, -10.568], [-1.257, 2.199, -8.759], [-5.035, 5.813, -8.761], [-1.257, 5.753, -8.759], [-5.035, 2.246, -8.762], [-3.148, 0.446, -8.586], [-3.149, 4.007, -8.586], [-6.927, 0.446, -8.587], [-6.926, 4.008, -8.587], [-7.532, 2.682, -6.908], [-6.318, 1.762, -6.911], [-6.316, 5.319, -6.91], [-3.755, 5.322, -6.911], [-3.755, 1.763, -6.912], [-2.538, 2.677, -6.911], [-2.54, 6.239, -6.909], [-7.53, 6.238, -6.909], [-1.257, 1.867, -6.855], [-5.036, 6.131, -6.852], [-1.259, 5.43, -6.854], [-5.037, 2.57, -6.855], [-5.028, 7.107, -5.679], [-1.258, 4.457, -5.679], [-5.028, 3.543, -5.682], [-1.266, 0.894, -5.68], [-7.551, 3.581, -5.663], [-2.519, 3.584, -5.673], [-2.519, 0.009, -5.659], [-7.554, 0.026, -5.671], [-6.289, 4.416, -5.665], [-6.29, 0.858, -5.668], [-3.775, 4.427, -5.662], [-3.769, 0.861, -5.668], [0.0, 2.668, -4.404], [-2.514, 2.677, -4.411], [-0.001, 6.24, -4.41], [-2.513, 6.22, -4.399], [-6.288, 1.773, -4.411], [-1.25, 5.34, -4.403], [-3.788, 5.342, -4.406], [-6.3, 5.334, -4.41], [-5.047, 6.228, -4.4], [-3.773, 1.776, -4.411], [-1.26, 1.781, -4.404], [-5.032, 2.665, -4.4], [0.0, 0.0, -3.147], [-1.259, 4.451, -3.147], [0.0, 3.561, -3.147], [-1.259, 0.89, -3.147], [-5.036, 0.0, -3.147], [-6.294, 4.451, -3.147], [-5.036, 3.561, -3.147], [-6.294, 0.89, -3.147], [-2.518, 0.0, -3.147], [-3.777, 4.451, -3.147], [-2.518, 3.561, -3.147], [-3.777, 0.89, -3.147], [-6.294, 1.78, -1.888], [0.0, 6.231, -1.888], [-6.294, 5.341, -1.888], [0.0, 2.67, -1.888], [-3.777, 1.78, -1.888], [-5.036, 6.231, -1.888], [-3.777, 5.341, -1.888], [-5.036, 2.67, -1.888], [-1.259, 1.78, -1.888], [-2.518, 6.231, -1.888], [-1.259, 5.341, -1.888], [-2.518, 2.67, -1.888], [-5.036, 3.561, -0.629], [-6.294, 0.89, -0.629], [-5.036, 0.0, -0.629], [-6.294, 4.451, -0.629], [-2.518, 3.561, -0.629], [-3.777, 0.89, -0.629], [-2.518, 0.0, -0.629], [-3.777, 4.451, -0.629], [0.0, 3.561, -0.629], [-1.259, 0.89, -0.629], [0.0, 0.0, -0.629], [-1.259, 4.451, -0.629], [-3.777, 5.341, 0.629], [-5.036, 2.67, 0.629], [-3.777, 1.78, 0.629], [-5.036, 6.231, 0.629], [-1.259, 5.341, 0.629], [-2.518, 2.67, 0.629], [-1.259, 1.78, 0.629], [-2.518, 6.231, 0.629], [-6.294, 5.341, 0.629], [-7.553, 2.67, 0.629], [-6.294, 1.78, 0.629], [-7.553, 6.231, 0.629], [-2.518, 0.0, 1.888], [-3.777, 4.451, 1.888], [-2.518, 3.561, 1.888], [-3.777, 0.89, 1.888], [0.0, 0.0, 1.888], [-1.259, 4.451, 1.888], [0.0, 3.561, 1.888], [-1.259, 0.89, 1.888], [-5.036, 0.0, 1.888], [-6.294, 4.451, 1.888], [-5.036, 3.561, 1.888], [-6.294, 0.89, 1.888], [-1.259, 1.78, 3.147], [-2.518, 6.231, 3.147], [-1.259, 5.341, 3.147], [-2.518, 2.67, 3.147], [-6.294, 1.78, 3.147], [-7.553, 6.231, 3.147], [-6.294, 5.341, 3.147], [-7.553, 2.67, 3.147], [-3.777, 1.78, 3.147], [-5.036, 6.231, 3.147], [-3.777, 5.341, 3.147], [-5.036, 2.67, 3.147], [-3.778, 4.453, 4.405], [-2.52, 3.562, 4.402], [-2.52, 0.0, 4.404], [-6.293, 0.887, 4.4], [-3.777, 0.892, 4.408], [-0.002, 0.002, 4.407], [-5.034, -0.001, 4.406], [-7.554, 3.559, 4.405], [-5.033, 3.56, 4.406], [-1.261, 0.89, 4.404], [-1.259, 4.449, 4.405], [-6.293, 4.448, 4.401], [-2.517, 2.666, 5.658], [-2.507, 6.226, 5.657], [-6.294, 1.78, 5.658], [-3.771, 5.347, 5.664], [-5.04, 6.231, 5.667], [-5.04, 2.666, 5.662], [-7.544, 6.227, 5.664], [-7.549, 2.668, 5.667], [-1.253, 5.338, 5.664], [-1.26, 1.779, 5.666], [-6.291, 5.334, 5.663], [-3.776, 1.783, 5.668], [-5.029, 3.58, 6.919], [-5.032, 0.019, 6.927], [-3.777, 4.43, 6.922], [-1.255, 0.865, 6.925], [-7.552, 3.582, 6.926], [-7.552, 0.02, 6.922], [-1.254, 4.427, 6.922], [-3.776, 0.867, 6.926], [-2.516, 3.548, 6.941], [-2.516, 7.107, 6.938], [-6.291, 0.9, 6.94], [-6.29, 4.456, 6.946], [-2.514, 2.575, 8.117], [-6.295, 1.873, 8.116], [-2.515, 6.139, 8.118], [-6.293, 5.434, 8.117], [-5.012, 2.681, 8.167], [-3.795, 1.765, 8.174], [-1.235, 1.764, 8.172], [-5.014, 6.245, 8.174], [-1.236, 5.326, 8.17], [-0.019, 6.245, 8.17], [-3.796, 5.329, 8.171], [-0.021, 2.683, 8.172], [-4.411, 0.444, 9.842], [-0.634, 0.444, 9.843], [-4.411, 4.004, 9.84], [-0.634, 4.005, 9.843], [-2.521, 2.248, 10.028], [-2.521, 5.81, 10.028], [-6.297, 2.188, 10.028], [-6.297, 5.747, 10.029], [-0.635, 2.22, 11.827], [-4.411, 2.22, 11.827], [-0.636, 5.78, 11.828], [-4.411, 5.781, 11.827], [-2.522, 3.983, 11.887], [-6.299, 0.456, 11.889], [-2.522, 0.422, 11.888], [-6.299, 4.016, 11.89], [-4.412, 0.44, 13.788], [-0.636, 0.439, 13.788], [-4.412, 4.0, 13.788], [-0.636, 4.0, 13.788], [-2.52, 5.795, 13.822], [-6.297, 5.764, 13.824], [-2.52, 2.234, 13.822], [-6.297, 2.204, 13.824], [-4.41, 5.781, 15.734], [-0.633, 5.781, 15.734], [-4.41, 2.22, 15.734], [-0.633, 2.22, 15.734], [-2.521, 0.436, 15.734], [-6.298, 0.443, 15.734], [-2.521, 3.997, 15.734], [-6.298, 4.003, 15.734], [-4.412, 0.44, 17.677], [-0.636, 0.439, 17.678], [-4.411, 4.0, 17.677], [-0.637, 4.0, 17.678], [-2.52, 5.795, 17.648], [-6.297, 5.765, 17.649], [-2.52, 2.235, 17.648], [-6.297, 2.204, 17.648]]}, "structure_relaxed_in_r2scan": {"lattice_angstrom": [[0.0, 7.121, 0.0], [-7.553, 0.0, 0.0], [2.516, 0.0, 30.306]], "species": ["Rh", "Rh", "Rh", "Rh", "Rh", "Rh", "Rh", "Rh", "V", "V", "V", "V", "Rh", "Rh", "Rh", "Rh", "C", "C", "C", "C", "C", "C", "C", "C", "C", "C", "C", "C", "C", "C", "C", "C", "C", "C", "C", "C", "C", "C", "C", "C", "C", "C", "C", "C", "C", "C", "C", "C", "C", "C", "C", "C", "C", "C", "C", "C", "C", "C", "C", "C", "C", "C", "C", "C", "C", "C", "C", "C", "C", "C", "C", "C", "C", "C", "C", "C", "C", "C", "C", "C", "C", "C", "C", "C", "C", "C", "C", "C", "C", "C", "C", "C", "C", "C", "C", "C", "C", "C", "C", "C", "C", "C", "C", "C", "C", "C", "C", "C", "C", "C", "C", "C", "C", "C", "C", "C", "C", "C", "C", "C", "C", "C", "C", "C", "C", "C", "C", "C", "C", "C", "C", "C", "C", "C", "C", "C", "C", "C", "C", "C", "C", "C", "C", "C", "C", "C", "C", "C", "C", "C", "C", "C", "C", "C", "C", "C", "C", "C", "C", "C", "C", "C", "C", "C", "C", "C", "C", "C", "C", "C", "C", "C", "Rh", "Rh", "Rh", "Rh", "V", "V", "V", "V", "Rh", "Rh", "Rh", "Rh", "Rh", "Rh", "Rh", "Rh", "Rh", "Rh", "Rh", "Rh", "V", "V", "V", "V", "Rh", "Rh", "Rh", "Rh", "Rh", "Rh", "Rh", "Rh", "Rh", "Rh", "Rh", "Rh", "V", "V", "V", "V"], "cartesian_positions_angstrom": [[-1.258, 4.023, -10.661], [-5.035, 0.425, -10.661], [-1.258, 0.463, -10.661], [-5.035, 3.986, -10.661], [-6.923, 5.785, -10.612], [-3.147, 5.785, -10.612], [-3.146, 2.224, -10.612], [-6.923, 2.224, -10.612], [-1.258, 2.199, -8.761], [-5.035, 5.81, -8.761], [-1.258, 5.76, -8.76], [-5.035, 2.249, -8.76], [-3.147, 0.444, -8.617], [-3.147, 4.005, -8.617], [-6.924, 0.444, -8.617], [-6.924, 4.005, -8.617], [-7.523, 2.681, -6.901], [-6.325, 1.767, -6.9], [-6.326, 5.328, -6.9], [-3.746, 5.328, -6.9], [-3.745, 1.768, -6.9], [-2.548, 2.682, -6.9], [-2.548, 6.242, -6.901], [-7.523, 6.242, -6.9], [-1.259, 1.86, -6.863], [-5.036, 6.148, -6.862], [-1.258, 5.42, -6.862], [-5.036, 2.587, -6.862], [-5.033, 7.108, -5.678], [-1.26, 4.456, -5.681], [-5.037, 3.545, -5.676], [-1.259, 0.897, -5.68], [-7.549, 3.581, -5.671], [-2.521, 3.578, -5.667], [-2.519, 0.018, -5.67], [-7.553, 0.016, -5.667], [-6.291, 4.432, -5.668], [-6.294, 0.865, -5.672], [-3.78, 4.428, -5.671], [-3.776, 0.871, -5.668], [-0.003, 2.675, -4.409], [-2.512, 2.669, -4.406], [-0.007, 6.229, -4.405], [-2.516, 6.234, -4.408], [-6.298, 1.774, -4.411], [-1.263, 5.342, -4.408], [-3.777, 5.336, -4.41], [-6.292, 5.341, -4.407], [-5.032, 6.224, -4.403], [-3.78, 1.78, -4.407], [-1.255, 1.782, -4.406], [-5.041, 2.661, -4.401], [0.0, 0.0, -3.147], [-1.259, 4.451, -3.147], [0.0, 3.561, -3.147], [-1.259, 0.89, -3.147], [-5.036, 0.0, -3.147], [-6.294, 4.451, -3.147], [-5.036, 3.561, -3.147], [-6.294, 0.89, -3.147], [-2.518, 0.0, -3.147], [-3.777, 4.451, -3.147], [-2.518, 3.561, -3.147], [-3.777, 0.89, -3.147], [-6.294, 1.78, -1.888], [0.0, 6.231, -1.888], [-6.294, 5.341, -1.888], [0.0, 2.67, -1.888], [-3.777, 1.78, -1.888], [-5.036, 6.231, -1.888], [-3.777, 5.341, -1.888], [-5.036, 2.67, -1.888], [-1.259, 1.78, -1.888], [-2.518, 6.231, -1.888], [-1.259, 5.341, -1.888], [-2.518, 2.67, -1.888], [-5.036, 3.561, -0.629], [-6.294, 0.89, -0.629], [-5.036, 0.0, -0.629], [-6.294, 4.451, -0.629], [-2.518, 3.561, -0.629], [-3.777, 0.89, -0.629], [-2.518, 0.0, -0.629], [-3.777, 4.451, -0.629], [0.0, 3.561, -0.629], [-1.259, 0.89, -0.629], [0.0, 0.0, -0.629], [-1.259, 4.451, -0.629], [-3.777, 5.341, 0.629], [-5.036, 2.67, 0.629], [-3.777, 1.78, 0.629], [-5.036, 6.231, 0.629], [-1.259, 5.341, 0.629], [-2.518, 2.67, 0.629], [-1.259, 1.78, 0.629], [-2.518, 6.231, 0.629], [-6.294, 5.341, 0.629], [-7.553, 2.67, 0.629], [-6.294, 1.78, 0.629], [-7.553, 6.231, 0.629], [-2.518, 0.0, 1.888], [-3.777, 4.451, 1.888], [-2.518, 3.561, 1.888], [-3.777, 0.89, 1.888], [0.0, 0.0, 1.888], [-1.259, 4.451, 1.888], [0.0, 3.561, 1.888], [-1.259, 0.89, 1.888], [-5.036, 0.0, 1.888], [-6.294, 4.451, 1.888], [-5.036, 3.561, 1.888], [-6.294, 0.89, 1.888], [-1.259, 1.78, 3.147], [-2.518, 6.231, 3.147], [-1.259, 5.341, 3.147], [-2.518, 2.67, 3.147], [-6.294, 1.78, 3.147], [-7.553, 6.231, 3.147], [-6.294, 5.341, 3.147], [-7.553, 2.67, 3.147], [-3.777, 1.78, 3.147], [-5.036, 6.231, 3.147], [-3.777, 5.341, 3.147], [-5.036, 2.67, 3.147], [-3.778, 4.45, 4.406], [-2.52, 3.559, 4.408], [-2.517, -0.004, 4.409], [-6.295, 0.888, 4.405], [-3.773, 0.89, 4.406], [-0.003, 0.001, 4.406], [-5.033, 0.001, 4.406], [-7.551, 3.564, 4.405], [-5.036, 3.56, 4.407], [-1.262, 0.891, 4.408], [-1.26, 4.448, 4.405], [-6.292, 4.454, 4.409], [-2.517, 2.661, 5.662], [-2.516, 6.221, 5.665], [-6.295, 1.784, 5.66], [-3.774, 5.337, 5.667], [-5.037, 6.232, 5.667], [-5.038, 2.671, 5.668], [-7.554, 6.234, 5.666], [-7.55, 2.674, 5.665], [-1.26, 5.334, 5.668], [-1.258, 1.777, 5.67], [-6.296, 5.348, 5.667], [-3.775, 1.777, 5.668], [-5.034, 3.579, 6.929], [-5.036, 0.019, 6.929], [-3.776, 4.431, 6.93], [-1.258, 0.868, 6.93], [-7.554, 3.58, 6.928], [-7.552, 0.019, 6.929], [-1.26, 4.428, 6.93], [-3.777, 0.868, 6.93], [-2.519, 3.547, 6.936], [-2.517, 7.109, 6.938], [-6.294, 0.902, 6.937], [-6.294, 4.459, 6.939], [-2.518, 2.588, 8.122], [-6.295, 1.861, 8.122], [-2.518, 6.149, 8.122], [-6.295, 5.422, 8.121], [-5.005, 2.682, 8.159], [-3.808, 1.768, 8.159], [-1.228, 1.768, 8.16], [-5.006, 6.243, 8.16], [-1.228, 5.328, 8.159], [-0.031, 6.242, 8.16], [-3.808, 5.329, 8.16], [-0.031, 2.682, 8.159], [-4.406, 0.444, 9.877], [-0.63, 0.444, 9.876], [-4.406, 4.005, 9.876], [-0.63, 4.005, 9.876], [-2.518, 2.249, 10.02], [-2.518, 5.81, 10.02], [-6.295, 2.2, 10.02], [-6.295, 5.76, 10.02], [-0.63, 2.224, 11.871], [-4.407, 2.225, 11.871], [-0.63, 5.785, 11.871], [-4.407, 5.785, 11.871], [-2.519, 3.986, 11.92], [-6.295, 0.463, 11.92], [-2.519, 0.426, 11.92], [-6.295, 4.024, 11.92], [-4.407, 0.444, 13.841], [-0.63, 0.444, 13.842], [-4.407, 4.005, 13.842], [-0.63, 4.005, 13.842], [-2.519, 5.796, 13.844], [-6.295, 5.774, 13.844], [-2.519, 2.235, 13.844], [-6.295, 2.214, 13.844], [-4.407, 5.785, 15.783], [-0.63, 5.785, 15.783], [-4.407, 2.224, 15.783], [-0.631, 2.224, 15.783], [-2.519, 0.437, 15.783], [-6.295, 0.452, 15.782], [-2.519, 3.997, 15.783], [-6.295, 4.012, 15.782], [-4.407, 0.444, 17.724], [-0.63, 0.444, 17.724], [-4.407, 4.005, 17.724], [-0.631, 4.004, 17.724], [-2.519, 5.796, 17.721], [-6.296, 5.774, 17.721], [-2.519, 2.235, 17.721], [-6.295, 2.214, 17.721]]}}], "notes_on_the_results": {"notes": ["the search could add or remove atoms at the chemical potentials given, as if from a reservoir, and the interface energy includes what that gained; had the two crystals been their only source, with pure elements left over, the same cells would give 3.81 J/m², or less if those elements reacted in turn"]}, "run_times": ["structure search with the learned potential PET-MAD, 4 runs (148 to 224 atoms): 1,429 to 2,150 s each on 16 vCPUs (AMD EPYC).", "r²SCAN relaxation in our DFT code (212 atoms): 351 s on 16 vCPUs (AMD EPYC).", "r²SCAN single point in our DFT code (212 atoms): 665 s on 16 vCPUs (AMD EPYC)."]}